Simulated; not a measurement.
{"formula": "GaP", "space_group": "F-43m", "property": "a dopant's or impurity's charge states, levels and formation energy", "of": {"defect": "As on Ga's site"}, "series": ["Guests on Ga's site in GaP (F-43m)", "As on Ga's site in different crystals"], "results": {"r²SCAN": {"method": {"name": "r²SCAN supercell at one k-point, searched from several starting structures in PBEsol, corrected for its size, and set against HSE06's band edges, with the energies of the states that are stable or nearly so from a larger supercell of 128 atoms", "program": "VASP 6.6.1 for the supercells and the alignment of the band edges, and our DFT code for the host's permittivities, gap in HSE06 and competing phases, with our own scripts for the search, the relaxations and the size correction", "known_error": "As it's run here, against 16 measured levels of s and p elements on a site (12 in Si or Ge), this method was 0.09 eV off on average, or 7% of the gap (34% at worst), where guessing mid-gap is 31% off. That passed our mark. It gave no value for 2 more. The tests of the method as it's run here weren't blind: the calculation, and our rules for which values count, were refined after results on those cases had been seen, though nothing was fitted to them. Formation energies were checked only for 8 interstitial 3d metals in Si, and were 0.43 eV (16%) from measured ones on average, and mostly too low.", "formation_energies": "They are VASP's, all shifted by under 0.01 eV, which is our DFT code's difference from it on single points at a charge of 0, each with its own elements. That is because VASP's PAW files here are lighter."}, "values": {"host_band_gap_in_HSE06_eV": 2.26, "stable_charges": [2, 1, 0, -1], "transition_levels": [{"charges": "+2/+1", "above_valence_band_eV": 0.59, "below_conduction_band_eV": 1.67}, {"charges": "+1/0", "above_valence_band_eV": 1.09, "below_conduction_band_eV": 1.17}, {"charges": "0/-1", "above_valence_band_eV": 2.11, "below_conduction_band_eV": 0.15}], "formation_energy_with_fermi_level_at_valence_band_top_eV": {"+2": 0.16, "+1": 0.74, "0": 1.84, "-1": 3.95, "-2": 6.28, "-3": 9.0, "-4": 11.62}, "formation_energy_with_fermi_level_in_mid_gap_eV": 1.84, "growth_for_these_energies": {"favours_the_defect": "most", "chemical_potentials_from_elements_at_0_K_eV": {"As": 0.0, "Ga": -1.05}, "in_equilibrium_with": ["elemental As", "elemental P"]}, "unpaired_electrons": {"+2": 0, "+1": 1, "0": 0, "-1": 1}}, "bader_charges": {"method": "Bader's partition of r²SCAN's density in our DFT code, on VASP's structures and spins, in units of e. They are usually much smaller than formal charges.", "by_the_cell's_charge": {"+2": {"guest": 0.28, "atom_that_it_replaces": 0.92, "nearest_neighbours": [{"element": "P", "count": 4, "mean_charge": -0.61, "in_the_perfect_crystal": -0.92}]}, "+1": {"guest": 0.33, "atom_that_it_replaces": 0.92, "nearest_neighbours": [{"element": "P", "count": 4, "mean_charge": -0.7, "in_the_perfect_crystal": -0.92}]}, "0": {"guest": 0.36, "atom_that_it_replaces": 0.92, "nearest_neighbours": [{"element": "P", "count": 4, "mean_charge": -0.79, "in_the_perfect_crystal": -0.92}]}, "−1": {"guest": 0.18, "atom_that_it_replaces": 0.92, "nearest_neighbours": [{"element": "P", "count": 4, "mean_charge": -0.82, "in_the_perfect_crystal": -0.92}]}}}, "second_code": {"method": "Our DFT code repeated the stable states in r²SCAN as single points on VASP's structures and spins, with its own PAW files and its own energies of the elements. It then searched each for a lower electronic state, with the spin free and the atoms held. The structures, the band edges, any change in a larger supercell and any hydrogen-like estimate are taken from the first calculation, so those aren't checked.", "levels_above_valence_band": {"(+2/+1)": {"VASP_eV": 0.59, "dft_eV": 0.6, "difference_as_percent_of_the_gap": 0.8}, "(+1/0)": {"VASP_eV": 1.09, "dft_eV": 1.09, "difference_as_percent_of_the_gap": 0.0}, "(0/−1)": {"VASP_eV": 2.11, "dft_eV": 2.11, "difference_as_percent_of_the_gap": -0.2}}, "formation_energy_from_the_elements_in_mid_gap": {"VASP_eV": 2.89, "dft_eV": 2.89, "difference_as_percent": 0.0}, "search_by_charge": {"+2": "It found no state more than 0.05 eV lower.", "+1": "It found no state more than 0.05 eV lower.", "0": "It found no state more than 0.05 eV lower.", "−1": "It found no state more than 0.05 eV lower."}}, "g0w0": {"method": "Our DFT code ran G₀W₀ from r²SCAN, without spin–orbit coupling, on the host's own cell, with a k-mesh of 4×4×4, and on the defect's closed shells, with the supercell's 54 sites and one k-point. A closed shell's quasiparticle gives the level with the atoms held, and our own code corrects that for the cell's size, taking its charge as a point. VASP's energy of the relaxation that follows is added where an electron leaves, and subtracted where one arrives. A level that takes several electrons at once is the mean of its steps. These levels weren't converged in the cell's size or checked against measurements, and a d or f level can depend strongly on the functional from which G₀W₀ starts.", "host's_gap_eV": 2.4, "levels": {"(+2/+1)": {"r²SCAN's_level_as_percent_of_HSE06's_gap": 26, "G₀W₀'s_level_above_its_valence_band_eV": 0.74, "as_percent_of_its_gap": 31, "steps": [{"from_charge": 2, "to_charge": 1, "G₀W₀'s_level_with_the_atoms_held_eV": 0.95, "r²SCAN's_relaxation_energy_eV": 0.27, "change_in_a_larger_supercell_eV": 0.06}]}, "(+1/0)": {"r²SCAN's_level_as_percent_of_HSE06's_gap": 48, "G₀W₀'s_level_above_its_valence_band_eV": 1.19, "as_percent_of_its_gap": 50, "steps": [{"from_charge": 0, "to_charge": 1, "G₀W₀'s_level_with_the_atoms_held_eV": 0.93, "r²SCAN's_relaxation_energy_eV": 0.22, "change_in_a_larger_supercell_eV": 0.04}]}, "(0/−1)": {"r²SCAN's_level_as_percent_of_HSE06's_gap": 94, "G₀W₀'s_level_above_its_valence_band_eV": 2.28, "as_percent_of_its_gap": 95, "steps": [{"from_charge": 0, "to_charge": -1, "G₀W₀'s_level_with_the_atoms_held_eV": 2.69, "r²SCAN's_relaxation_energy_eV": 0.42, "change_in_a_larger_supercell_eV": 0.01}]}}}}, "HSE06": {"method": {"name": "HSE06 supercell at one k-point, with the atoms relaxed from where r²SCAN left them after a search in PBEsol, and corrected for its size, with r²SCAN's changes of energy in a larger supercell of 128 atoms", "program": "Our DFT code, after the semilocal runs in VASP 6.6.1, with our own scripts for the search, the relaxations and the size correction", "known_error": "As it's run here, against 18 measured levels of s and p elements on a site (13 in Si or Ge), this method was 0.08 eV off on average, or 9% of the gap (36% at worst), and mostly too high, where guessing mid-gap is 32% off. That passed our mark. The tests of the method as it's run here weren't blind: the calculation, and our rules for which values count, were refined after results on those cases had been seen, though nothing was fitted to them."}, "values": {"host_band_gap_eV": 2.26, "stable_charges": [2, 1, 0, -1], "transition_levels": [{"charges": "+2/+1", "above_valence_band_eV": 0.72, "below_conduction_band_eV": 1.54}, {"charges": "+1/0", "above_valence_band_eV": 1.13, "below_conduction_band_eV": 1.13}, {"charges": "0/-1", "above_valence_band_eV": 2.16, "below_conduction_band_eV": 0.1}], "capture_of_a_carrier": {"charge_before": 0, "captures": "hole", "zero_phonon_line_eV": 1.13, "relaxation_energy_eV": 0.25, "mean_phonon_energy_meV": 35, "huang_rhys_factor": 7.1, "classical_barrier_to_nonradiative_capture_eV": 0.8, "emission_peak_if_radiative_eV": 0.89, "emission_width_at_300_K_eV": 0.28}}}, "DD-RSH-CAM": {"method": {"name": "DD-RSH-CAM supercell at one k-point, with the atoms relaxed from where r²SCAN left them after a search in PBEsol, and corrected for its size, with r²SCAN's changes of energy in a larger supercell of 128 atoms", "program": "Our DFT code, after the semilocal runs in VASP 6.6.1, with our own scripts for the search, the relaxations and the size correction", "known_error": "As it's run here, against 16 measured levels of s and p elements on a site (13 in Si or Ge), this method was 0.10 eV off on average, or 10% of the gap (42% at worst), and mostly too high, where guessing mid-gap is 31% off. That passed our mark. It gave no value for 2 more. The tests of the method as it's run here weren't blind: the calculation, and our rules for which values count, were refined after results on those cases had been seen, though nothing was fitted to them."}, "values": {"host_band_gap_eV": 2.31, "stable_charges": [2, 1, 0, -1], "transition_levels": [{"charges": "+2/+1", "above_valence_band_eV": 0.8, "below_conduction_band_eV": 1.51}, {"charges": "+1/0", "above_valence_band_eV": 1.21, "below_conduction_band_eV": 1.1}, {"charges": "0/-1", "above_valence_band_eV": 2.19, "below_conduction_band_eV": 0.12}], "capture_of_a_carrier": {"charge_before": 0, "captures": "hole", "zero_phonon_line_eV": 1.21, "relaxation_energy_eV": 0.25, "mean_phonon_energy_meV": 35, "huang_rhys_factor": 7.2, "classical_barrier_to_nonradiative_capture_eV": 0.93, "emission_peak_if_radiative_eV": 0.96, "emission_width_at_300_K_eV": 0.29}}}}, "formation_energy_from_the_elements_in_mid_gap": {"about": "The guest comes from its element at 0 K, and any atom that it replaces returns to its own, so no compound limits their chemical potentials. The Fermi level is in the middle of HSE06's gap, and each method has its own lowest charge there. The elements have r²SCAN's structures and magnetic orders in each method, but for weak moments and moves worth under 0.05 eV, and any change that r²SCAN found in a larger supercell is added in each. Unless it's noted otherwise, the r²SCAN and rev-vdW-DF2 values are VASP's, shifted by our DFT code's difference from it on single points in r²SCAN. The HSE06 value comes from the same code and supercells as its levels, with no dispersion forces. The rev-vdW-DF2 value comes from single points in VASP on r²SCAN's structures and spins, at each charge within 0.5 eV of the lowest in r²SCAN. HSE06's and rev-vdW-DF2's formation energies haven't been checked against measurements. The charge in mid-gap is 0 in r²SCAN, +1 in HSE06, 0 in rev-vdW-DF2.", "r²SCAN": {"program": "VASP, shifted towards our DFT code", "charge": 0, "energy_eV": 2.89}, "HSE06": {"program": "our DFT code", "charge": 1, "energy_eV": 2.96, "by_charge_with_fermi_level_at_valence_band_top_eV": {"+2": 1.11, "+1": 1.83, "0": 2.96, "−1": 5.12}}, "rev-vdW-DF2": {"program": "VASP, shifted towards our DFT code", "charge": 0, "energy_eV": 2.45}, "agreement": {"on_the_sign": "they agree", "spread_eV": 0.51, "spread_as_percent_of_the_mean_size": 18}}, "explaining_quantities": {"about": "These are for the first supercell, and the charges that came out stable, except those whose energy is only an estimate. Each functional relaxes from the last one's structure, and stops once it's predicted to gain under 8 meV more (16 in r²SCAN, after its first step), so distances may be a few hundredths of an Å off its own minimum, or still the last one's. One k-point can split bonds that should be equal, by as much as 6% for a soft centre in a narrow gap, and so a splitting of that size doesn't show a real distortion. A guest's move off its site may be false too. Orbitals are Kohn–Sham ones at the supercell's one k-point, which misses the band edges, and count from that functional's own valence-band top with no correction for the cell's charge, so they aren't transition levels. The nearest atoms needn't all be bonded.", "host_band_edges_on_r²SCAN's_structure_with_the_mean_potentials_aligned": {"r²SCAN": {"valence_band_top_eV": 0.0, "conduction_band_bottom_eV": 1.85}, "HSE06": {"valence_band_top_eV": -0.25, "conduction_band_bottom_eV": 2.01}}, "host_static_permittivity_in_r²SCAN_principal_values": [11.4, 11.4, 11.4], "r²SCAN": {"moments_and_shares": "within VASP's atomic spheres", "nearest_atoms_of_the_replaced_atom_Å": {"P": [2.36, 2.36, 2.36, 2.36]}, "by_charge": {"+2": {"no_atom_moved_in_this_functional": true, "nearest_atoms_Å": {"P": [2.36, 2.37, 2.37, 2.37]}, "guest_off_its_site_Å": 0.02, "largest_move_of_a_host_atom_Å": 0.07, "the_cell's_moment_μB": 0, "highest_filled_orbital": {"eV": -0.22, "percent_on_the_guest": 0}, "lowest_empty_orbital": {"eV": 0.86, "percent_on_the_guest": 24}}, "+1": {"no_atom_moved_in_this_functional": true, "nearest_atoms_Å": {"P": [2.4, 2.4, 2.44, 2.44]}, "guest_off_its_site_Å": 0.05, "largest_move_of_a_host_atom_Å": 0.11, "the_cell's_moment_μB": 1, "moment_on_the_guest_μB": 0.1, "highest_filled_orbital": {"eV": 0.59, "percent_on_the_guest": 23}, "lowest_empty_orbital": {"eV": 1.1, "percent_on_the_guest": 23}}, "0": {"nearest_atoms_Å": {"P": [2.43, 2.43, 2.52, 2.52]}, "largest_move_of_a_host_atom_Å": 0.26, "the_cell's_moment_μB": 0, "highest_filled_orbital": {"eV": 0.81, "percent_on_the_guest": 22}, "lowest_empty_orbital": {"eV": 2.1, "percent_on_the_guest": 21}}, "-1": {"nearest_atoms_Å": {"P": [2.41, 2.44, 2.45, 2.9]}, "guest_off_its_site_Å": 0.77, "largest_move_of_a_host_atom_Å": 0.27, "the_cell's_moment_μB": 1, "moment_on_the_guest_μB": 0.25, "highest_filled_orbital": {"eV": 1.35, "percent_on_the_guest": 38}, "lowest_empty_orbital": {"eV": 1.97, "percent_on_the_guest": 35}}}}, "HSE06": {"moments_and_shares": "Hirshfeld's and Voronoi's, in our DFT code", "nearest_atoms_of_the_replaced_atom_Å": {"P": [2.36, 2.36, 2.36, 2.36]}, "by_charge": {"+2": {"no_atom_moved_in_this_functional": true, "nearest_atoms_Å": {"P": [2.36, 2.37, 2.37, 2.37]}, "guest_off_its_site_Å": 0.02, "largest_move_of_a_host_atom_Å": 0.07, "the_cell's_moment_μB": 0, "highest_filled_orbital": {"eV": -0.28, "percent_on_the_guest": 0}, "lowest_empty_orbital": {"eV": 1.4, "percent_on_the_guest": 14}}, "+1": {"no_atom_moved_in_this_functional": true, "nearest_atoms_Å": {"P": [2.4, 2.4, 2.44, 2.44]}, "guest_off_its_site_Å": 0.05, "largest_move_of_a_host_atom_Å": 0.11, "the_cell's_moment_μB": 1, "moment_on_the_guest_μB": 0.13, "highest_filled_orbital": {"eV": 0.73, "percent_on_the_guest": 15}, "lowest_empty_orbital": {"eV": 1.58, "percent_on_the_guest": 14}}, "0": {"nearest_atoms_Å": {"P": [2.42, 2.42, 2.5, 2.5]}, "largest_move_of_a_host_atom_Å": 0.26, "the_cell's_moment_μB": 0, "highest_filled_orbital": {"eV": 0.88, "percent_on_the_guest": 15}, "lowest_empty_orbital": {"eV": 2.53, "percent_on_the_guest": 16}}, "-1": {"nearest_atoms_Å": {"P": [2.39, 2.43, 2.44, 2.88]}, "guest_off_its_site_Å": 0.79, "largest_move_of_a_host_atom_Å": 0.27, "the_cell's_moment_μB": 1, "moment_on_the_guest_μB": 0.38, "highest_filled_orbital": {"eV": 1.38, "percent_on_the_guest": 30}, "lowest_empty_orbital": {"eV": 2.37, "percent_on_the_guest": 28}}}}, "DD-RSH-CAM": {"moments_and_shares": "Hirshfeld's and Voronoi's, in our DFT code", "nearest_atoms_of_the_replaced_atom_Å": {"P": [2.36, 2.36, 2.36, 2.36]}, "by_charge": {"+2": {"nearest_atoms_Å": {"P": [2.35, 2.35, 2.35, 2.35]}, "guest_off_its_site_Å": 0.02, "largest_move_of_a_host_atom_Å": 0.07, "the_cell's_moment_μB": 0, "highest_filled_orbital": {"eV": -0.27, "percent_on_the_guest": 0}, "lowest_empty_orbital": {"eV": 1.56, "percent_on_the_guest": 14}}, "+1": {"nearest_atoms_Å": {"P": [2.38, 2.38, 2.43, 2.43]}, "guest_off_its_site_Å": 0.06, "largest_move_of_a_host_atom_Å": 0.12, "the_cell's_moment_μB": 1, "moment_on_the_guest_μB": 0.14, "highest_filled_orbital": {"eV": 0.73, "percent_on_the_guest": 15}, "lowest_empty_orbital": {"eV": 1.68, "percent_on_the_guest": 14}}, "0": {"nearest_atoms_Å": {"P": [2.41, 2.41, 2.49, 2.49]}, "largest_move_of_a_host_atom_Å": 0.25, "the_cell's_moment_μB": 0, "highest_filled_orbital": {"eV": 0.91, "percent_on_the_guest": 15}, "lowest_empty_orbital": {"eV": 2.58, "percent_on_the_guest": 16}}, "-1": {"nearest_atoms_Å": {"P": [2.39, 2.42, 2.43, 2.86]}, "guest_off_its_site_Å": 0.82, "largest_move_of_a_host_atom_Å": 0.32, "the_cell's_moment_μB": 1, "moment_on_the_guest_μB": 0.36, "highest_filled_orbital": {"eV": 1.41, "percent_on_the_guest": 29}, "lowest_empty_orbital": {"eV": 2.45, "percent_on_the_guest": 26}}}}}, "structure": {"host": {"relaxed_in": "r²SCAN", "relaxed_by": "our DFT code", "cell": {"a": 5.452}, "sites": [["Ga", "4a", 0, 0, 0], ["P", "4c", 0.25, 0.25, 0.25]], "starting_structure": "a measured one from the Crystallography Open Database"}, "defect_in_r²SCAN": {"supercell_vectors_Å": [[-8.178, 0.0, 8.178], [0.0, 8.178, 8.178], [-8.178, 8.178, 0.0]], "the_16_nearest_atoms_from_the_guest_by_charge_Å": {"+2": [["P", 1.36, -1.38, -1.35], ["P", -1.35, -1.38, 1.36], ["P", -1.37, 1.35, -1.38], ["P", 1.38, 1.35, 1.38], ["Ga", -2.74, 0.03, 2.74], ["Ga", 2.75, 0.03, -2.74], ["Ga", -2.75, 2.74, 0.05], ["Ga", -0.05, 2.74, 2.75], ["Ga", 2.75, 2.73, -0.05], ["Ga", 0.05, 2.74, -2.75], ["Ga", -2.74, -2.76, -0.05], ["Ga", -0.05, -2.76, -2.74], ["Ga", 2.75, -2.76, 0.06], ["Ga", -2.75, -0.07, -2.76], ["Ga", 2.76, -0.08, 2.76], ["Ga", 0.06, -2.77, 2.75]], "+1": [["P", -1.37, 1.41, -1.37], ["P", 1.36, 1.44, 1.36], ["P", 1.43, -1.34, -1.46], ["P", -1.46, -1.35, 1.42], ["Ga", 0.0, -2.7, 2.73], ["Ga", 2.74, -2.7, 0.0], ["Ga", 2.72, 0.01, 2.72], ["Ga", -0.03, -2.7, -2.76], ["Ga", -2.76, -2.7, -0.03], ["Ga", -2.74, 0.0, -2.74], ["Ga", -0.05, 2.79, 2.73], ["Ga", 2.73, 2.79, -0.05], ["Ga", -2.75, 2.78, 0.03], ["Ga", 0.03, 2.78, -2.75], ["Ga", -2.78, 0.07, 2.75], ["Ga", 2.75, 0.07, -2.78]], "0": [["P", -1.37, 1.47, -1.37], ["P", 1.33, 1.56, 1.32], ["P", 1.48, -1.26, -1.61], ["P", -1.62, -1.26, 1.47], ["Ga", -0.1, -2.57, 2.7], ["Ga", 2.71, -2.58, -0.1], ["Ga", 2.68, 0.13, 2.68], ["Ga", -0.02, -2.58, -2.82], ["Ga", -2.82, -2.58, -0.02], ["Ga", -2.76, 0.11, -2.76], ["Ga", -0.07, 2.88, 2.68], ["Ga", 2.68, 2.88, -0.07], ["Ga", 2.74, 0.18, -2.85], ["Ga", -2.86, 0.18, 2.74], ["Ga", -2.76, 2.85, -0.02], ["Ga", -0.02, 2.85, -2.76]], "-1": [["P", 1.03, 1.92, 1.03], ["P", 1.14, -0.93, -1.94], ["P", -1.96, -0.93, 1.14], ["P", -1.63, 1.76, -1.62], ["Ga", -0.45, -2.22, 2.36], ["Ga", 2.36, -2.23, -0.44], ["Ga", 2.36, 0.51, 2.36], ["P", 0.93, -3.53, 0.94], ["Ga", -0.37, -2.22, -3.17], ["Ga", -3.18, -2.22, -0.36], ["P", 3.69, -0.84, 0.95], ["P", 0.94, -0.84, 3.69], ["Ga", -0.43, 3.23, 2.31], ["Ga", 2.31, 3.24, -0.42], ["Ga", 2.36, 0.54, -3.21], ["Ga", -3.22, 0.53, 2.37]]}}}, "notes": {"on all the methods": ["Charges from +2 to −4 were calculated, in a supercell of 54 atoms whose images lie 11.6 Å apart. There, at one mean-value k-point, away from Γ, VASP relaxed 90 defect structures with PBEsol, and then, with r²SCAN, the best at each charge that the defect held. A relaxation stops, often at its first step in the second functional, once it is predicted to gain under 4 meV more in the first or 8 meV in the second (16 after its first step), and that gain is counted. One that runs out of steps may have up to 50 meV left. The size correction (after Kumagai and Oba) uses a static permittivity of 11.4. Of the structures in PBEsol, 52 began from random distortions, at charges of +2, +1, 0, −1 and −2. Where PBEsol left other forms near the best there, the lowest few were relaxed in r²SCAN too. Last, eleven in PBEsol began from the best structure of a nearby charge. That stage found no clearly lower state that is counted. Since the first supercell's size can decide between close structures, one more of them, at a charge of −1, was relaxed in r²SCAN in a larger one too. No clearly lower state came of that.", "Only the nearest neighbours are listed, so longer bonds may be left out.", "Every value leaves out spin–orbit coupling, which in r²SCAN narrows the host's gap by 0.03 eV (1%).", "The host was relaxed with its symmetry kept. On a coarser k-mesh that both codes took, VASP's gap with the supercell's PAW files differs from our DFT code's in HSE06 by +0.000 eV (+0.0%), and in DD-RSH-CAM by +0.011 eV (+0.5%).", "DD-RSH-CAM's share of exact exchange comes from the electronic permittivity in r²SCAN, and wasn't made self-consistent. Fitted to the screening in the random-phase approximation on r²SCAN's bands, its inverse range is 1.25 Å⁻¹.", "The search can still miss a lower structure. In 91 settled defects of a random sample, twelve further random starting structures at each charge that they held lowered the least energy at some Fermi level by over 0.1 eV in 11, in r²SCAN's first supercell. The median of those falls was 0.4 eV (17% of the gap), and the largest 1.9 eV. Counting unstable charges too, 27 of 424 states fell by over 0.1 eV. This record's values include no such further random structures.", "To scale any error here, 0.1 eV is 4.4% of this crystal's gap in HSE06. The tests and other runs of ours that the methods' notes cite mostly used earlier builds of the programs."], "on r²SCAN": ["Aligned by the mean electrostatic potential, HSE06's valence-band top lies 0.25 eV below r²SCAN's, and its conduction-band bottom 0.16 eV above r²SCAN's, whose gap is 1.85 eV with the supercell's settings. Unless it is said below, a deep level stays put while those edges move, so its depth changes by that edge's shift.", "With r²SCAN, VASP also relaxed the states that are stable or nearly so in a larger supercell, of 128 atoms whose images lie 15.4 Å apart, and corrected them likewise. That changed their energies by −0.01 eV at +2, +0.05 eV at +1, +0.09 eV at 0, +0.11 eV at −1 and −0.03 eV at −2. The results include those changes, while the structures and the relaxation that follows a capture are the first cell's. Any other charge takes the change of the nearest one that was repeated. Counting from the valence-band top, the first cell alone gave (+2/+1) at 0.53 eV; (+1/0) at 1.05 eV; (0/−1) at 2.10 eV.", "At a charge of +2, it has 4 P at 2.37 Å, where Ga had 4 P at 2.36 Å. At a charge of +1, with one unpaired electron and 74% of the atoms' spin on three P and one As, it has 4 P at 2.40 to 2.44 Å, where Ga had 4 P at 2.36 Å. At a charge of 0, it has 4 P at 2.43 to 2.52 Å, where Ga had 4 P at 2.36 Å. At a charge of −1, with one unpaired electron and 69% of the atoms' spin on one As and one P, it has 4 P at 2.41 to 2.90 Å, where Ga had 4 P at 2.36 Å, and lies 0.8 Å off the site.", "At a charge of −2 it or the atoms near it can rearrange, but the best such structure that was found misses being stable by 0.07 eV where it comes nearest: it has 3 P at 2.41 to 2.66 Å and 1 Ga at 2.70 Å, where Ga had 4 P at 2.36 Å (of which 1 P is now 3.04 Å away), and lies 0.9 Å off the site, and one P atom has moved 0.9 Å away from the defect's site.", "The atoms then move, by 2.3 amu^½ Å in mass-weighted distance, and give 0.25 eV to phonons, so the emission peaks at 0.91 eV. Of that relaxation, 0.03 eV is the correction for the cell's size, mostly for the ions' polarisation beyond it. The motion and its forces are only those within the cell. By the forces that set off that motion, the phonons' mean energy is 36 meV, and so the Huang–Rhys factor is 7.0. That makes the band 0.23 eV wide at half its height in the cold, and 0.29 eV at 300 K. The two states' parabolas cross 0.82 eV up, which is the classical barrier to capture without light. Any error in HSE06's gap passes into these energies. Stiff modes rule the phonons' mean energy, so the Huang–Rhys factor is a lower bound. In our tests of an earlier version of this method in GaN, emission peaks were 0.15 to 0.9 eV too low, or 4 to 26% of its gap.", "At a charge of −3 and −4, where it isn't stable, the last carriers may be the band's own, which only so small a cell holds near the defect. The size correction reaches 2.2 eV in the first supercell, so the energy at a charge of −4 is less sure. The level (0/−1) lies inside r²SCAN's own conduction band, and would leave the gap if it moved with that edge to HSE06's.", "The chemical potentials rest on energies at 0 K in r²SCAN, by our DFT code, of the elements, the host and any competing phases, each relaxed within its symmetry and searched for lower magnetic states in small cells. Those phases were picked from lists of known and predicted crystals by earlier calculations and learned potentials' estimates, so one may have been missed. Unmeasured cells that seem to be only the host with a little of the guest weren't counted."], "on HSE06": ["Our DFT code then relaxed the perfect cell and eight of the defect's structures in HSE06, on the same lattice. The perfect cell's atoms hardly moved. The valence-band top is the perfect cell's highest level, moved by HSE06's step from its k-point to the true top, and the gap of 2.3 eV is HSE06's by our DFT code.", "At each structure's end our DFT code searched for a lower electronic state, with the net spin free. The atoms were held in that search, so it can miss a state that is lower only once they have moved. For the states that count it found none more than 0.03 eV lower.", "With r²SCAN, VASP also relaxed the states that are stable or nearly so in a larger supercell, of 128 atoms whose images lie 15.4 Å apart, and corrected them likewise. That changed their energies by −0.01 eV at +2, +0.05 eV at +1, +0.09 eV at 0, +0.11 eV at −1 and −0.03 eV at −2. HSE06 wasn't run in that cell, and its energies at those charges are given the same changes. Any other charge takes the change of the nearest one that was repeated.", "As the Fermi level rises through the gap, the defect's charge goes from +2 to +1, then 0, then −1. (+2/+1) lies 0.72 eV above the valence-band top and 1.54 eV below the conduction-band bottom. (+1/0) lies 1.13 eV above the valence-band top and 1.13 eV below the conduction-band bottom. (0/−1) lies 2.16 eV above the valence-band top and 0.10 eV below the conduction-band bottom.", "Counting from the valence-band top, the study from r²SCAN's energies, in the same gap, has (+2/+1) at 0.59 eV; (+1/0) at 1.09 eV; (0/−1) at 2.11 eV.", "At a charge of +2, it has 4 P at 2.37 Å, where Ga had 4 P at 2.36 Å. At a charge of +1, with one unpaired electron and 62% of the atoms' spin on three P and one As, it has 4 P at 2.40 to 2.44 Å, where Ga had 4 P at 2.36 Å. At a charge of 0, it has 4 P at 2.42 to 2.50 Å, where Ga had 4 P at 2.36 Å. At a charge of −1, with one unpaired electron and 54% of the atoms' spin on one As and one P, it has 4 P at 2.39 to 2.88 Å, where Ga had 4 P at 2.36 Å, and lies 0.8 Å off the site.", "At a charge of −2 it can rearrange, but the best such structure that was found misses being stable by 0.05 eV where it comes nearest: it has 3 P at 2.40 to 2.64 Å and 1 Ga at 2.70 Å, where Ga had 4 P at 2.36 Å (of which 1 P is now 3.01 Å away), and lies 0.9 Å off the site, and one P atom has moved 0.8 Å away from the defect's site.", "The defect's own relaxation in HSE06 gained 0.00 eV at +2, 0.00 eV at +1, 0.01 eV at 0, 0.02 eV at −1, 0.01 eV at −2, 0.01 eV at −3 and 0.02 eV at −4.", "At a charge of 0 the defect can capture a hole from the valence-band top, which frees 1.13 eV. The atoms then move, by 2.5 amu^½ Å in mass-weighted distance, and give 0.25 eV to phonons, so the emission peaks at 0.89 eV. Of that relaxation, 0.04 eV is the correction for the cell's size, mostly for the ions' polarisation beyond it. The motion and its forces are only those within the cell. By the forces that set off that motion, the phonons' mean energy is 35 meV, and so the Huang–Rhys factor is 7.1. That makes the band 0.22 eV wide at half its height in the cold, and 0.28 eV at 300 K. The two states' parabolas cross 0.80 eV up, which is the classical barrier to capture without light. Any error in HSE06's gap passes into these energies. Stiff modes rule the phonons' mean energy, so the Huang–Rhys factor is a lower bound. This hybrid's light, as it's calculated here, wasn't checked against measurement.", "The level (0/−1) lies so near the conduction-band bottom that the charge −1 may not be stable."], "on DD-RSH-CAM": ["Our DFT code then relaxed the perfect cell and eight of the defect's structures in DD-RSH-CAM, on the same lattice. The perfect cell's atoms hardly moved. The valence-band top is the perfect cell's highest level, moved by DD-RSH-CAM's step from its k-point to the true top, and the gap of 2.3 eV is DD-RSH-CAM's by our DFT code. DD-RSH-CAM's share of exact exchange falls from 100% at short range to 11% at long range, which is the inverse of the crystal's electronic permittivity, and is half way between at 0.4 Å.", "At each structure's end our DFT code searched for a lower electronic state, with the net spin free. The atoms were held in that search, so it can miss a state that is lower only once they have moved. For the states that count it found none more than 0.03 eV lower.", "With r²SCAN, VASP also relaxed the states that are stable or nearly so in a larger supercell, of 128 atoms whose images lie 15.4 Å apart, and corrected them likewise. That changed their energies by −0.01 eV at +2, +0.05 eV at +1, +0.09 eV at 0, +0.11 eV at −1 and −0.03 eV at −2. DD-RSH-CAM wasn't run in that cell, and its energies at those charges are given the same changes. Any other charge takes the change of the nearest one that was repeated.", "As the Fermi level rises through the gap, the defect's charge goes from +2 to +1, then 0, then −1. (+2/+1) lies 0.80 eV above the valence-band top and 1.51 eV below the conduction-band bottom. (+1/0) lies 1.21 eV above the valence-band top and 1.10 eV below the conduction-band bottom. (0/−1) lies 2.19 eV above the valence-band top and 0.12 eV below the conduction-band bottom.", "Counting from the valence-band top, the study from r²SCAN's energies, in HSE06's gap of 2.3 eV, has (+2/+1) at 0.59 eV; (+1/0) at 1.09 eV; (0/−1) at 2.11 eV.", "At a charge of +2, it has 4 P at 2.35 Å, where Ga had 4 P at 2.36 Å. At a charge of +1, with one unpaired electron and 62% of the atoms' spin on three P and one As, it has 4 P at 2.38 to 2.43 Å, where Ga had 4 P at 2.36 Å. At a charge of 0, it has 4 P at 2.41 to 2.49 Å, where Ga had 4 P at 2.36 Å. At a charge of −1, with one unpaired electron and 51% of the atoms' spin on one As and one P, it has 4 P at 2.39 to 2.86 Å, where Ga had 4 P at 2.36 Å, and lies 0.8 Å off the site.", "At a charge of −2 it can rearrange, but the best such structure that was found misses being stable by 0.02 eV where it comes nearest: it has 3 P at 2.39 to 2.63 Å and 1 Ga at 2.70 Å, where Ga had 4 P at 2.36 Å (of which 1 P is now 2.96 Å away), and lies 0.9 Å off the site, and one P atom has moved 0.8 Å away from the defect's site.", "The defect's own relaxation in DD-RSH-CAM gained 0.01 eV at +2, 0.01 eV at +1, 0.02 eV at 0, 0.04 eV at −1, 0.03 eV at −2, 0.03 eV at −3 and 0.03 eV at −4.", "At a charge of 0 the defect can capture a hole from the valence-band top, which frees 1.21 eV. The atoms then move, by 2.4 amu^½ Å in mass-weighted distance, and give 0.25 eV to phonons, so the emission peaks at 0.96 eV. Of that relaxation, 0.04 eV is the correction for the cell's size, mostly for the ions' polarisation beyond it. The motion and its forces are only those within the cell. By the forces that set off that motion, the phonons' mean energy is 35 meV, and so the Huang–Rhys factor is 7.2. That makes the band 0.22 eV wide at half its height in the cold, and 0.29 eV at 300 K. The two states' parabolas cross 0.93 eV up, which is the classical barrier to capture without light. Any error in DD-RSH-CAM's gap passes into these energies. Stiff modes rule the phonons' mean energy, so the Huang–Rhys factor is a lower bound. This hybrid's light, as it's calculated here, wasn't checked against measurement."]}, "run_times": ["HSE06 single point, with a search for lower states, in our DFT code, 2 runs (54 atoms): 87 to 145 s each on 8 vCPUs (AMD EPYC).", "HSE06 relaxation, with a search for lower states, in our DFT code, 9 runs (54 atoms): 44 to 1,002 s each on 8 vCPUs (AMD EPYC, Intel Xeon).", "HSE06 band edges of the host in our DFT code (2 atoms): 6 s on 16 vCPUs (AMD EPYC).", "DD-RSH-CAM single point, with a search for lower states, in our DFT code, 2 runs (54 atoms): 125 to 413 s each on 8 vCPUs (AMD EPYC, Intel Xeon).", "DD-RSH-CAM relaxation, with a search for lower states, in our DFT code, 9 runs (54 atoms): 57 to 1,773 s each on 8 vCPUs (AMD EPYC, Intel Xeon).", "DD-RSH-CAM band edges of the host in our DFT code (2 atoms): 6 s on 16 vCPUs (AMD EPYC).", "HSE06 single point of a reference in our DFT code, 2 runs (2 to 4 atoms): 23 to 28 s each on 8 vCPUs (AMD EPYC).", "r²SCAN single point, with a search for lower states, in our DFT code, 5 runs (54 atoms): 23 to 134 s each on 8 vCPUs (AMD EPYC, Intel Xeon).", "r²SCAN single point of a reference in our DFT code, 2 runs (2 to 4 atoms): 4 to 5 s each on 8 vCPUs (AMD EPYC).", "G₀W₀ of the host in our DFT code (2 atoms): 15 s on 16 vCPUs (AMD EPYC).", "G₀W₀ of a doped supercell in our DFT code, 2 runs (54 atoms): 59 to 206 s each on 16 vCPUs (AMD EPYC)."]}